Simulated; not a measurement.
{"formula": "Ni2.25Ag0.75Pt", "space_group": "Pm-3m", "property": "random alloy", "of": {"alloy": "(Ni1-xAgx)3Pt", "x": 0.25}, "method": {"name": "r²SCAN on a special quasirandom cell of 64 atoms, at 0 K and without the entropy of mixing", "program": "The DFT code, and icet 4.0 for the arrangement", "known_error": "We have no test on such alloys, and in our tests on eight alloys of two metals, the mixing energy missed the measured or fitted one by 17 meV per atom on average, and by 48 in Cu–Au."}, "notes": ["In our tests on metals, r²SCAN made strong magnets' moments 14% too large on average, and gave moments to many that have no magnetic order, which can also shift a mixing energy.", "Spin–orbit coupling is left out, though it is strong on Pt, and can change or remove the moments, and with them the order and any gap.", "The distances are means over each shared site's 12 nearest atoms.", "The formation energy is relative to ferromagnetic fcc Ni, fcc Ag and fcc Pt."], "structure": {"cell": {"a": 3.75}, "sites": [[{"Ni": 0.75, "Ag": 0.25}, "3c", 0, 0.5, 0.5], ["Pt", "1a", 0, 0, 0]], "relaxed_in": "r²SCAN", "starting_structure": "one between the relaxed Ni3Pt and PtAg3, both begun in the structure of Ni3Pt, which is a calculated one from the Materials Project"}, "values": {"mixing_energy_meV_per_atom": 121.5, "interaction_parameter_eV_per_shared_site": 0.864, "formation_energy_eV_per_atom": 0.05, "net_spin_moment_μB_per_atom": 0.55, "mean_sizes_of_spin_moments_in_atomic_spheres_μB": {"Ni": 0.92, "Pt": 0.27}, "density_g_per_cm3": 12.85, "volume_Å3_per_atom": 13.18, "volume_above_vegards_law_percent": 1.6, "mean_nearest_neighbour_distances_Å": {"Ni–Ni": 2.62, "Ni–Ag": 2.69, "Ni–Pt": 2.63, "Ag–Ag": 2.74, "Ag–Pt": 2.72}}, "ground_state": {"method": "r²SCAN", "program": "dft", "energy_above_hull_meV_per_atom": 131}, "notes_on_the_results": {"notes": ["Among measured and predicted phases the hull is of Ni3Pt (Pm-3m), NiPt (P4/mmm) and Ag, and lies 9 meV per atom below the end members in this structure, from which the mixing energy is taken.", "The mixing energy takes the end members on their usual meshes, and would be 121.4 meV per atom with them on the cell's own k-points. In our tests on small cells of metals, the k-points left errors of up to 4 meV per atom in the mixing energy.", "The cell's spins were started in the ferromagnetic order that was found for Ni3Pt. No other start was tried, so a lower state may exist, and a real alloy's spins may be disordered. The mixing energy is taken from each end member's own lowest state, which for PtAg3 has no moments.", "The structure is the supercell's average, in Ni3Pt's symmetry, and the atoms lie up to 0.24 Å from its sites. A learned potential took the relaxation's first steps, and DFT finished it."]}, "run_times": {"this_property": ["r²SCAN single point, 10 runs: from 4 s (4 atoms, 11×11×11 k-mesh, light settings) to 36 s (8 atoms, 512 k-points, spin-polarised, light settings) on 4 vCPUs, summing to 2.9 min.", "r²SCAN single point (16 atoms, 256 k-points, spin-polarised, light settings): 5 s on 16 vCPUs (AMD EPYC).", "r²SCAN relaxation (4 atoms, 864 k-points, spin-polarised, 4 steps): 11 s on 4 vCPUs (Intel Xeon).", "r²SCAN relaxation, 2 runs (spin-polarised): 5 s (8 atoms, 432 k-points, 5 steps) and 7 s (4 atoms, 4,394 k-points, 4 steps) on 16 vCPUs (AMD EPYC).", "r²SCAN single point, 3 runs (4 atoms, 11×11×11 k-mesh, spin-polarised, light settings): 11 to 66 s each on 4 vCPUs, summing to 1.9 min.", "r²SCAN single point with band energies (4 atoms, 4,394 k-points, bands at 176 k-points, spin-polarised): 27 s on 4 vCPUs (Intel Xeon).", "r²SCAN single point with density of states (4 atoms, 2,916 k-points, spin-polarised): 17 s on 4 vCPUs (Intel Xeon).", "r²SCAN+SOC single point with density of states (4 atoms, 2,916 k-points): 52 s on 16 vCPUs (AMD EPYC).", "The learned potential PET-MAD, first guess at the structure, which DFT may not use (4 atoms): 16 s on 4 vCPUs (Intel Xeon).", "r²SCAN single point, 6 runs (4 atoms): from 3 s (686 k-points, light settings) to 15 s (2,000 k-points) on 4 vCPUs, summing to 43 s.", "r²SCAN single point (64 atoms, 5×5×5 k-mesh, spin-polarised): 16 min on 16 vCPUs (AMD EPYC).", "r²SCAN relaxation, 2 runs (4 atoms): 5 s (9×9×9 k-mesh, 4 steps) and 10 s (3,456 k-points, 5 steps) on 4 vCPUs (AMD EPYC).", "r²SCAN relaxation (64 atoms, 60 k-points, spin-polarised, 4 steps): 23 min on 16 vCPUs (AMD EPYC).", "r²SCAN single point with band energies (4 atoms, 686 k-points, bands at 140 k-points): 6 s on 4 vCPUs (AMD EPYC).", "The learned potential PET-OMat, relaxations of the shaken end members, with the choice of their supercell (64 atoms): 21 s on 4 vCPUs (Intel Xeon).", "icet and the learned potential PET-OMat, search for a special quasirandom structure, and its relaxation to start DFT from (64 atoms): 38 s on 4 vCPUs (AMD EPYC).", "Together these used 11 vCPU-hours.", "Of these, the runs added for a random alloy's supercell (methods run: r²SCAN, a learned potential) used 11 vCPU-hours.", "A calculation may also rest on runs that weren't added for it.", "Its runs, timed or not, include those on its pure end members."]}}